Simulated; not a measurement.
{"formula": "AgTe2Se", "space_group": "R3m", "property": "optical response and colour of a metal", "method": {"name": "r²SCAN+rVV10", "program": "dft", "known_error": "In our tests on 21 metals, its reflectance near 633 nm missed the measured one by 4 percentage points in the median, but by 19 to 28 in copper, TiN and AuAl₂, and in an earlier test by 38 in VN."}, "notes": ["The spectrum is that of independent particles, without local fields or spin–orbit coupling. The free electrons' damping isn't calculated, but taken as 0.1 eV. The transitions between bands are smeared by 0.1 eV, and their lifetimes, which would smooth peaks and dips, are left out.", "A reflectance is a flat surface's at normal incidence, and the colour is that of its mirror reflection in daylight. They and ε are means over polarisations. The film is free-standing and has that mean ε, and the sunlight is AM1.5G. The sphere is far smaller than the wavelength, and a value for a range is a mean over photon energy.", "r²SCAN+rVV10 puts the filled d bands of Ag too high, so any transitions from them begin too low, in a true metal by some tenths of an eV.", "The lowest plasmon is taken as the first energy at which ε₁ rises through zero with an ε₂ under 2, or under 5 if that zero is sharp. The strongest peak of energy loss can lie far higher."], "caution": "The crystal's structure or ground state is in some doubt; see the notes after the results.", "structure": {"cell": {"a": 4.167, "c": 20.316}, "sites": [["Ag", "3a", 0, 0, 0], ["Te", "3a", 0, 0, 0.2511], ["Te", "3a", 0, 0, 0.4899], ["Se", "3a", 0, 0, 0.7326]], "relaxed_in": "r²SCAN+rVV10", "starting_structure": "a calculated one from the Alexandria database"}, "values": {"unscreened_plasma_energy_of_free_electrons_eV": 6.39, "least_unscreened_plasma_energy_over_polarisations_eV": 6.02, "polarisation_of_plasmon_and_onset": "along c", "lowest_plasmon_eV": 6.44, "interband_onset_eV": null, "reflectance_percent": {"450 nm": 84, "550 nm": 84, "633 nm": 83, "650 nm": 83}, "permittivity_at_633_nm": {"ε1": -34, "ε2": 24}, "interband_ε2": {"0.5 eV": 11, "0.75 eV": 32, "1 eV": 80, "1.25 eV": 82, "1.5 eV": 58, "2 eV": 21, "3 eV": 4.7, "5 eV": 3.0}, "plasmonic_quality_−ε1/ε2_at_633_nm": 1.4, "colour_CIELAB": {"L*": 93, "a*": 0, "b*": 0, "C*": 0}, "sunlight_absorbed_by_an_opaque_piece_percent": 20, "daylight_through_a_10_nm_film_percent": 16, "width_of_hyperbolic_range_eV": 0.0, "absorption_of_a_small_sphere_in_water_um2_per_um3": {"400 to 700 nm": 7.3, "700 to 1350 nm": 1.8}, "mean_interband_ε2_from_800_to_2500_nm": 58}, "ground_state": {"method": "r²SCAN+rVV10", "program": "dft", "energy_above_hull_meV_per_atom": 98, "magnetic_order": "none"}, "notes_on_the_results": {"notes": ["The free electrons' plasma energy is 6.39 eV (6.0 across c and 7.1 along c). The plasmon is given for light polarised along c, where the crystal conducts best. That polarisation's ε₁ first rises through zero at 0.77 eV, but with an ε₂ of 49 that is too damped to count as a plasmon. The lowest zero that is sharp, or has little loss, is the plasmon at 6.44 eV. By axis, the lowest plasmons are: none under 8 eV (a zero at 0.69 eV is too damped) across c and 6.44 eV (a zero at 0.77 eV is too damped) along c.", "Up to 8 eV, the mean ε₂ of the transitions between bands has a local peak of 95 at 1.1 eV. For light polarised along c, the ε₂ of the transitions between bands is already over 1 at 0.3 eV, the lowest energy that is looked at, so no onset is given. A clear window, in which it stays under 1 just above the plasmon, is looked for only where the plasmon lies under 5 eV.", "At 633 nm, depending on the polarisation, it reflects 82% across c and 85% along c, a contrast of 3 points.", "Between 0.5 and 5 eV, a small sphere of it in water absorbs with its most prominent peak at 4.08 eV, where its cross-section for each volume is 215 μm² per μm³ and ε is −3.4 + 1.7i for the polarisation that absorbs most. The sphere's plasmon needs ε₁ near −3.5 and a small ε₂.", "From 5.90 eV to 6.44 eV, ε₁ is negative for one polarisation and positive for another, and that is the widest of several such stretches. But to count as hyperbolic it has to be larger in size than ε₂ in both, and no such range is 0.05 eV wide. Within that stretch it comes nearest at 6.30 eV, where ε is 0.52 + 3.3i across c and −0.27 + 1.7i along c.", "The remaining notes are on the crystal's structure and ground state.", "Another structure of this formula, one from Alexandria in space group I4mm, lies 59 meV per atom below the crystal."]}, "run_times": {"this_property": ["r²SCAN+rVV10 single point with independent-particle optics (4 atoms, 784 k-points, 64 bands, k·p interpolation between the k-points): 80 s on 4 vCPUs (Intel Xeon)."]}}